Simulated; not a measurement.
{"formula": "NaHCl2", "space_group": "R-3m", "property": "orbital make-up of the electronic states", "method": {"name": "r²SCAN, with Löwdin's projections of the states", "program": "our DFT code", "known_error": "In our tests on 61 crystals, our DFT code and VASP agreed within 0.05 eV on a centre and 1 point on a share nine times in ten, but another choice of orbitals often changes a share by 10 to 60% of itself, and typically moves a centre by 0.1 eV, or by 0.3 for an early metal's d and 0.7 for a metal's p."}, "notes": ["Our DFT code projects the states on free atoms' orbitals, made orthogonal by Löwdin's method, and our own script averages over energy, so counts and shares are approximate.", "A shell's centre is the mean energy of the middle 80% of its filled states, over all its element's atoms, and its marks are the means around their 10% and 90% points. Its count includes its share of the bonds, so a formally empty shell has one too.", "Energies are from the valence-band top, and states are counted down to −12 eV, or −17 for Cl 3p. A shell may have gaps between its marks, so its centre is a mean and needn't be a level. Weight in a distant band can pull a mark far out, and the centre too.", "The shares of the highest filled and the lowest empty state are means over any states that are degenerate with them. Those within 0.3 eV can differ, since a flatter band nearby can outweigh that state.", "The remaining notes are on the crystal's structure and ground state.", "The gap of a halide in r²SCAN is typically 25 to 35% too narrow, by our tests."], "caution": "Some of these results are doubtful; see the notes after them.", "values": {"filled_shells": {"H 1s": {"electrons_per_atom": 0.5, "centre_eV": -4.55, "lower_mark_eV": -4.8, "upper_mark_eV": -4.4}, "Cl 3p": {"electrons_per_atom": 5.6, "centre_eV": -0.89, "lower_mark_eV": -3.4, "upper_mark_eV": -0.2}}, "shares_within_0.3_eV_of_the_valence_band_top_percent": {"Cl 3p": 100}, "shares_within_0.3_eV_of_the_conduction_band_bottom_percent": {"H 1s": 10, "Cl 3p": 2, "the rest": 87}, "shares_of_the_highest_filled_state_percent": {"Cl 3p": 100}, "shares_of_the_lowest_empty_state_percent": {"H 1s": 10, "Cl 3p": 1, "the rest": 90}}, "structure": {"cell": {"a": 4.22, "c": 17.721}, "sites": [["Na", "3a", 0, 0, 0], ["H", "3b", 0, 0, 0.5], ["Cl", "6c", 0, 0, 0.4125]], "relaxed_in": "r²SCAN", "starting_structure": "a calculated one from the Alexandria database"}, "ground_state": {"method": "r²SCAN", "program": "our DFT code", "energy_above_hull_meV_per_atom": 28, "magnetic_order": "none"}, "notes_on_the_results": {"notes": ["The rest of the states lies in shells that aren't named, such as most elements' outer s, or in no orbital, as between the atoms. At the conduction-band bottom it is so large that the named shells are a poor description. Most metals' empty p shells aren't projected on, so their neighbours' counts and shares take in part of that weight."]}, "run_times": {"this_property": ["Our DFT code, r²SCAN single point with density of states (4 atoms, 7×7×7 k-mesh, 16×16×16 k-mesh for the density of states): 21 s on 4 vCPUs (Intel Xeon)."]}}